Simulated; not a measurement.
{"formula": "Y(NH3)5(BH4)3", "space_group": "P6_3", "property": "spin–orbit splittings at the band edges", "method": {"name": "r²SCAN with spin–orbit coupling", "program": "dft", "known_error": "In our tests on 11 semiconductors with no atom heavier than tellurium, r²SCAN's split-off energies were typically 5% under the measured ones (in Carrier and Wei, arXiv:cond-mat/0403409), while its gaps are usually too narrow, and its spin splittings have had only one test against measurement (Sakano et al., arXiv:1205.3005)."}, "notes": ["The bands, and so the gap, were made self-consistent with spin–orbit coupling, with no atom moved.", "The remaining notes are on the crystal's structure and ground state.", "In a crystal of molecules, the gap in r²SCAN+rVV10 was typically 35 to 45% narrower than by G₀W₀ in our tests."], "values": {"r²SCAN_gap_without_the_coupling_eV": 5.47, "r²SCAN_gap_with_the_coupling_eV": 5.47, "valence_top_at": "A", "conduction_bottom_at": "K", "valence_spin_splitting_meV": 0, "conduction_spin_splitting_meV": 0}, "structure": {"cell": {"a": 9.124, "c": 9.247}, "sites": [["N", "2b", "1/3", "2/3", 0], ["N", "2b", "1/3", "2/3", 0.5274], ["N", "6c", 0.0681, 0.39, 0.3131], ["H", "6c", 0.0472, 0.6665, 0.3648], ["H", "6c", 0.0246, 0.218, 0.7177], ["H", "6c", 0.066, 0.2922, 0.2583], ["H", "6c", 0.0383, 0.6071, 0.7858], ["H", "6c", 0.054, 0.3533, 0.4186], ["H", "6c", 0.0778, 0.6437, 0.1524], ["H", "6c", 0.1519, 0.471, 0.7419], ["H", "6c", 0.2292, 0.5682, 0.5742], ["H", "6c", 0.2358, 0.5598, 0.9557], ["Y", "2b", "1/3", "2/3", 0.2692], ["B", "6c", 0.0136, 0.3425, 0.7444]], "relaxed_in": "r²SCAN+rVV10", "starting_structure": "a calculated one from the Materials Project"}, "ground_state": {"method": "r²SCAN+rVV10", "program": "dft", "energy_above_hull_meV_per_atom": 35, "magnetic_order": "none"}, "notes_on_the_results": {"notes": ["Without the coupling, neither edge is a threefold level that lies clear of the other bands, so no split-off energy is given.", "Spins at the valence edge: the band's two branches lie within 1 meV of each other. At A the level is fourfold, or nearly, so no one linear coefficient describes it.", "Spins at the conduction edge: the band's two branches lie within 1 meV of each other. The edge is a valley away from the k-points at which time reversal makes them meet, so it has no linear coefficient."]}, "run_times": {"this_property": ["r²SCAN single point, 2 runs (72 atoms): 9 s (3×3×3 k-mesh) and 14 s (4×4×4 k-mesh) on 16 vCPUs (AMD EPYC).", "r²SCAN single point with band energies, 2 runs (72 atoms, 3×3×3 k-mesh): 21 s (bands at 30 k-points) and 27 s (bands at 48 k-points) on 16 vCPUs (AMD EPYC).", "r²SCAN+SOC single point with band energies (72 atoms, 3×3×3 k-mesh, with a search for the band edges over many further k-points): 70 s on 16 vCPUs (AMD EPYC).", "Together these used 38 vCPU-minutes."]}}